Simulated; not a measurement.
{"formula": "La3MgAlS7", "space_group": "P6_3", "property": "orbital make-up of the electronic states", "method": {"name": "r²SCAN, with Löwdin's projections of the states", "program": "our DFT code", "known_error": "In our tests on 61 crystals, our DFT code and VASP agreed within 0.05 eV on a centre and 1 point on a share nine times in ten, but another choice of orbitals often changes a share by 10 to 60% of itself, and typically moves a centre by 0.1 eV, or by 0.3 for an early metal's d and 0.7 for a metal's p."}, "notes": ["Our DFT code projects the states on free atoms' orbitals, made orthogonal by Löwdin's method, and our own script averages over energy, so counts and shares are approximate.", "A shell's centre is the mean energy of the middle 80% of its filled states, over all its element's atoms, and its marks are the means around their 10% and 90% points. Its count includes its share of the bonds, so a formally empty shell has one too.", "Energies are from the valence-band top, and states are counted down to −12 eV, or −17 for La 5d, Al 3p and S 3p. A shell may have gaps between its marks, so its centre is a mean and needn't be a level. Weight in a distant band can pull a mark far out, and the centre too.", "The shares of the highest filled and the lowest empty state are means over any states that are degenerate with them. Those within 0.3 eV can differ, since a flatter band nearby can outweigh that state.", "The rest of the states lies in shells that aren't named, such as most elements' outer s, or in no orbital, as between the atoms. Most metals' empty p shells aren't projected on, so their neighbours' counts and shares take in part of that weight.", "The d shell of La is wide enough to take in part of the neighbours' states, so its weight in the filled states can be too high.", "The f shell of La is empty in the free atom, so its count is mixed in from other states, and its weight in the filled states depends much on the projection.", "r²SCAN puts the empty f levels of La too low, so their share of the lowest empty states can be too high.", "The remaining notes are on the crystal's structure and ground state.", "The gap in r²SCAN is typically 20 to 30% too narrow, by our tests."], "values": {"filled_shells": {"La 5d": {"electrons_per_atom": 1.7, "centre_eV": null, "lower_mark_eV": null, "upper_mark_eV": -1.0}, "La 4f": {"electrons_per_atom": 0.2, "centre_eV": -1.33, "lower_mark_eV": -4.6, "upper_mark_eV": -0.4}, "Al 3p": {"electrons_per_atom": 1.6, "centre_eV": null, "lower_mark_eV": null, "upper_mark_eV": -1.8}, "S 3p": {"electrons_per_atom": 4.8, "centre_eV": -1.81, "lower_mark_eV": -3.6, "upper_mark_eV": -0.6}}, "shares_within_0.3_eV_of_the_valence_band_top_percent": {"S 3p": 92, "La 4f": 3, "La 5d": 3, "the rest": 3}, "shares_within_0.3_eV_of_the_conduction_band_bottom_percent": {"La 5d": 60, "La 4f": 26, "S 3p": 4, "Al 3p": 1, "the rest": 9}, "shares_of_the_highest_filled_state_percent": {"S 3p": 94, "La 4f": 3, "La 5d": 1, "the rest": 2}, "shares_of_the_lowest_empty_state_percent": {"La 5d": 65, "La 4f": 20, "S 3p": 2, "Al 3p": 2, "the rest": 10}}, "structure": {"cell": {"a": 10.253, "c": 6.111}, "sites": [["La", "6c", 0.139, 0.3759, 0], ["Mg", "2a", 0, 0, 0.2898], ["Al", "2b", "1/3", "2/3", 0.4203], ["S", "2b", "1/3", "2/3", 0.7837], ["S", "6c", 0.0882, 0.234, 0.5463], ["S", "6c", 0.1032, 0.5836, 0.2743]], "relaxed_in": "r²SCAN", "starting_structure": "a calculated one from the Materials Project"}, "ground_state": {"method": "r²SCAN", "program": "our DFT code", "energy_above_hull_meV_per_atom": 0, "magnetic_order": "none"}, "notes_on_the_results": {"notes": ["Part of La 5d lies far down, among the s bands, which pull its lower mark down to −11.5 eV, and can pull its centre too, which comes out at −3.25 eV, so neither is given as a value.", "Part of Al 3p lies far down, among the s bands, which pull its lower mark down to −12.5 eV, and can pull its centre too, which comes out at −6.19 eV, so neither is given as a value."]}, "run_times": {"this_property": ["Our DFT code, r²SCAN single point with density of states (24 atoms, 36 k-points, 441-point k-mesh for the density of states): 52 s on 16 vCPUs (AMD EPYC)."]}}